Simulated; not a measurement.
{"formula": "KNiBr3", "space_group": "Pnma", "property": "electric field gradients and quadrupole couplings", "method": {"name": "r²SCAN+U+rVV10 (U = 2.4 eV on Ni)", "program": "our DFT code", "known_error": "In our tests on 74 crystals, none a known magnet or with a U, 83 quadrupole couplings lay typically 10% from the measured ones, but small ones can be far off, and in four salts with nearly degenerate d orbitals Fe's Mössbauer splittings were mostly 1.6 to 3 times too large."}, "notes": ["The gradients are for atoms at rest. Vzz is the tensor's principal value of largest size. A coupling is the size of eQVzz/h, for the isotope's tabulated quadrupole moment Q (Stone, IAEA, INDC(NDS)-0833, 2021). A site's number counts its element's sites in the structure's order.", "The gradient at Ni is less sure than the known error says. In our repeats of gradients over 0.3 × 10²¹ V/m² that passed our other checks, our DFT code's and VASP's sizes differed by over a quarter at 17 of 48 sites of Ni and 12 of 44 of Ir, against 4% of all others.", "The gradients are those of the magnetic state, whose order, uneven filling of the orbitals or slight distortion can give a site a gradient or an asymmetry that the structure's symmetry forbids. Where it makes a site's atoms differ, the largest is given. An NQR line leaves out the hyperfine field of that order, which would split it.", "The remaining notes are on the crystal's structure and ground state.", "In our tests on five chlorides and bromides, the gap in r²SCAN with a U was up to 1.5 eV too narrow.", "r²SCAN+U+rVV10 can choose the wrong magnetic order, or give one to a crystal that really has none."], "structure": {"cell": {"a": 9.067, "b": 3.865, "c": 14.814}, "sites": [["K", "4c", 0.0629, 0.25, 0.1733], ["Ni", "4c", 0.3427, 0.25, 0.9468], ["Br", "4c", 0.2252, 0.25, 0.7949], ["Br", "4c", 0.3237, 0.25, 0.5032], ["Br", "4c", 0.4775, 0.25, 0.0994]], "relaxed_in": "r²SCAN+U+rVV10 (U = 2.4 eV on Ni)", "starting_structure": "a guess, made by putting other elements into another crystal's structure, and relaxing or resizing it with learned potentials"}, "values": {"sites": {"K": {"Vzz_1e21_V_per_m2": -1.19, "asymmetry": 0.55, "isotope": "39K", "quadrupole_coupling_size_MHz": 1.74, "highest_NQR_line_MHz": 0.913}, "Ni": {"Vzz_1e21_V_per_m2": -3.01, "asymmetry": 0.0, "isotope": "61Ni", "quadrupole_coupling_size_MHz": 11.8, "highest_NQR_line_MHz": 5.9}, "Br1": {"Vzz_1e21_V_per_m2": 19.6, "asymmetry": 0.56, "Vzz_axis": "towards a neighbouring Ni", "isotope": "79Br", "quadrupole_coupling_size_MHz": 147, "highest_NQR_line_MHz": 77.1}, "Br2": {"Vzz_1e21_V_per_m2": -18.4, "asymmetry": 0.56, "isotope": "79Br", "quadrupole_coupling_size_MHz": 137, "highest_NQR_line_MHz": 72.2}, "Br3": {"Vzz_1e21_V_per_m2": -6.6, "asymmetry": 0.17, "Vzz_axis": "at 70° to its shortest bond (to Ni)", "isotope": "79Br", "quadrupole_coupling_size_MHz": 49.3, "highest_NQR_line_MHz": 24.8}}}, "ground_state": {"method": "r²SCAN+U+rVV10", "program": "our DFT code", "energy_above_hull_meV_per_atom": 4, "magnetic_order": "antiferromagnetic"}, "notes_on_the_results": {"notes": ["By Löwdin's projections, Br1's p orbital along the axis of Vzz holds 1.79 electrons, and the two across it 1.94 each on average; Br2's p orbital along the axis of Vzz holds 1.96 electrons, and the two across it 1.83 each on average; Br3's p orbital along the axis of Vzz holds 1.87 electrons, and the two across it 1.82 each on average. These counts move charge from anions to cations, so they compare only between sites with like neighbours, and to about 0.03 electron. In our tests an imbalance of under 0.2 electron followed the gradient poorly."]}, "run_times": {"this_property": ["Our DFT code, r²SCAN+U+rVV10 single point with electric field gradients (40 atoms, 40 k-points, spin-polarised): 8.1 min on 16 vCPUs (Intel Xeon).", "Our DFT code, r²SCAN+U+rVV10 single point (40 atoms, 40 k-points, spin-polarised): 8.5 min on 16 vCPUs (Intel Xeon).", "Together these used 4.4 vCPU-hours."]}}